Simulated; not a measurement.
{"formula": "Ti2SnTaO8", "space_group": "Cmmm", "property": "relaxed structure and formation energy", "method": {"name": "r²SCAN+U (U = 1.4 eV on Ti)", "program": "dft", "known_error": "On oxides and halides with a U in our tests, it missed measured formation enthalpies by 0.03 eV per atom and volumes by 1% on average. Its competing phases and elements may have used any of our builds. Put on one zero, their energies agreed within 0.13 meV per atom in nine of ten, but about one magnetic run in fifty ended in another state."}, "notes": ["A learned potential took the relaxation's first steps, and DFT finished it. No distortion of lower symmetry was looked for, except any that an order of spins or orbitals brings, so the crystal may be unstable against one.", "The values with spin–orbit coupling rest on a further run, with no atom moved and the spins started along c. All the others leave it out.", "The hull is built from a list of measured and predicted phases of these elements, in the same method. Most of those were relaxed by a learned potential and then loosely by DFT, which in a few left the potential's cell as it was.", "The energies of the metals with a U, and of O₂, F₂ and Cl₂, each have a shift that is fitted to measured formation enthalpies.", "A label such as O1 counts that element's sites, in the structure's order.", "Our list of phases has no other structure of this formula, so none was compared.", "Its gap is called direct or indirect in the zone of the magnetic cell, which is 4 times as large as the crystal's primitive cell and folds its bands.", "In our tests on six oxides and oxyhalides of Ti or V with one d electron, the gap in r²SCAN with a U was 0.1 to 0.7 eV too narrow in three, but about 0.8 too wide in the three whose measured gaps are only 0.1 to 0.2 eV.", "r²SCAN+U can choose the wrong magnetic order, or give one to a crystal that really has none.", "A U can give moments to a compound with one d electron that really has none, as it does the metal SrVO₃, and VO₂, whose ions really pair."], "structure": {"cell": {"a": 6.606, "b": 6.658, "c": 6.165}, "sites": [["Ti", "4k", 0, 0, 0.2489], ["Sn", "2b", 0.5, 0, 0], ["Ta", "2c", 0.5, 0, 0.5], ["O", "4g", 0.1933, 0, 0], ["O", "4h", 0.2, 0, 0.5], ["O", "8n", 0, 0.3004, 0.2602]], "relaxed_in": "r²SCAN+U (U = 1.4 eV on Ti)", "before_relaxation": {"source": "a calculated one from the Alexandria database", "space_group": "Cmmm", "cell": {"a": 6.69, "b": 6.717, "c": 6.219}, "sites": [["Ti", "4k", 0, 0, 0.2486], ["Sn", "2b", 0.5, 0, 0], ["Ta", "2c", 0.5, 0, 0.5], ["O", "4g", 0.1879, 0, 0], ["O", "4h", 0.1976, 0, 0.5], ["O", "8n", 0, 0.2983, 0.2632]]}}, "values": {"formation_energy_eV_per_atom": -2.896, "energy_above_hull_meV_per_atom": 66, "band_gap_eV": 0.62, "gap_is_direct": true, "least_direct_gap_eV": 0.62, "density_g_per_cm3": 6.41, "volume_Å3_per_atom": 11.3, "magnetic_order": "antiferromagnetic", "kind_of_order_is_decided_in_this_method": true, "net_moment_μB_per_formula_unit": 0.0, "formation_energy_with_spin_orbit_eV_per_atom": -2.894, "band_gap_with_spin_orbit_eV": 0.62, "dimensions_of_bonding": 3, "is_polar": false, "nearest_neighbours_Å": {"Ta–O": 1.98, "Ti–O": 2.0, "Sn–O": 2.03}, "neighbours": {"Ti": "6 O (4 at 2.00 and 2 at 2.03 Å) [TiO₆ octahedron, angles 80 to 100°]", "Sn": "6 O (2 at 2.03 and 4 at 2.08 Å) [SnO₆ octahedron, angles 79 to 101°]", "Ta": "6 O (2 at 1.98 and 4 at 1.99 Å) [TaO₆ octahedron, angles 84 to 96°]", "O1": "2 Ti at 2.00 Å and 1 Sn at 2.03 Å", "O2": "1 Ta at 1.98 Å and 2 Ti at 2.03 Å", "O3": "1 Ta at 1.99 Å, 1 Ti at 2.00 Å and 1 Sn at 2.08 Å"}, "shortest_distances_of_other_pairs_Å": {"Ti–Ti": 3.07, "Sn–Ta": 3.08, "Ti–Sn": 3.64, "Ti–Ta": 3.65}, "lowest_mixture_of_other_formulas": [{"formula": "TiO2", "space_group": "I4_1/amd", "share_of_atoms": 0.5, "formation_energy_eV_per_atom": -3.301, "structure_is_from": "the Materials Project"}, {"formula": "SnTa2O6", "space_group": "C2/c", "share_of_atoms": 0.375, "formation_energy_eV_per_atom": -2.842, "structure_is_from": "the Materials Project"}, {"formula": "SnO2", "space_group": "P4_2/mnm", "share_of_atoms": 0.125, "formation_energy_eV_per_atom": -1.968, "structure_is_from": "the Materials Project"}], "energy_above_that_mixture_meV_per_atom": 66}, "notes_on_the_results": {"notes": ["Through its 6 O, Ti shares edges with 2 Ti, and corners with 4 Sn and 4 Ta. Through its 6 O, Sn shares edges with 2 Ta, and corners with 8 Ti. Through its 6 O, Ta shares edges with 2 Sn, and corners with 8 Ti.", "The formation energy is relative to Ti's fitted energy, grey Sn, bcc Ta and O₂'s fitted energy.", "The TiO₂ in the mixture lies 8 meV per atom below its usual form, which is in space group P4_2/mnm (COD 9001681).", "In its magnetic order, a distortion shifts atoms by up to 0.07 Å, which is averaged out in the structure that is given. Before that averaging, half of Ti has 6 O (2 at 2.00, 2 at 2.01 and 2 at 2.02 Å) and half has 6 O (2 at 1.97, 2 at 2.00 and 2 at 2.07 Å).", "Occupations of the d shells' natural orbitals, out of 1 for each spin, with U = 1.4 eV on Ti: Ti, majority 0.54, 0.26, 0.25, 0.14, 0.13 and minority 0.25 × 2, 0.13, 0.12, 0.09."]}, "run_times": {"relaxation_and_ground_state": ["The learned potential PET-MAD, first guess at the structure, which DFT may not use (12 atoms): 13 s on 4 vCPUs (AMD EPYC).", "r²SCAN+U single point, 9 runs (12 atoms): from 8 s (192 k-points, light settings) to 16 s (256 k-points, spin-polarised, light settings) on 4 vCPUs (AMD EPYC), summing to 1.9 min.", "r²SCAN+U single point, 14 runs (spin-polarised): from 9 s (24 atoms, 5×5×5 k-mesh, light settings) to 42 s (48 atoms, 64 k-points, light settings) on 16 vCPUs (AMD EPYC), summing to 5.0 min.", "r²SCAN+U search for the lowest filling of the orbitals (12 atoms, 3×3×3 k-mesh, spin-polarised, light settings): 52 s on 4 vCPUs (AMD EPYC).", "r²SCAN+U relaxation, 5 runs (spin-polarised): from 19 s (12 atoms, 256 k-points, 7 steps) to 2.1 min (48 atoms, 80 k-points, 5 steps) on 16 vCPUs (AMD EPYC), summing to 4.1 min.", "r²SCAN+U single point (48 atoms, 64 k-points, spin-polarised, light settings): 4.5 min on 16 vCPUs (AMD EPYC).", "r²SCAN+U single point with band energies, 3 runs (48 atoms, spin-polarised): from 29 s (36 k-points, bands at 16 k-points) to 2.2 min (80 k-points, bands at 180 k-points) on 16 vCPUs (AMD EPYC), summing to 4.3 min.", "r²SCAN+U+SOC single point with band energies (48 atoms, 36 k-points, bands at 16 k-points): 2.2 min on 16 vCPUs (AMD EPYC).", "Together these used 5.6 vCPU-hours."]}}